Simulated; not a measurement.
{"formula": "Ac2BiNiO6", "space_group": "C2/m", "property": "electric field gradients and quadrupole couplings", "method": {"name": "r²SCAN+U (U = 2.4 eV on Ni)", "program": "our DFT code", "known_error": "In our tests on 74 crystals, none a known magnet or with a U, 83 quadrupole couplings lay typically 10% from the measured ones, but small ones can be far off, and in four salts with nearly degenerate d orbitals Fe's Mössbauer splittings were mostly 1.6 to 3 times too large."}, "notes": ["The gradients are for atoms at rest. Vzz is the tensor's principal value of largest size. A coupling is the size of eQVzz/h, for the isotope's tabulated quadrupole moment Q (Stone, IAEA, INDC(NDS)-0833, 2021, and for Bi arXiv:2503.19488). A site's number counts its element's sites in the structure's order. The gradients are calculated with harder PAW data than usual, which can change the gradients at elements other than Bi by about a tenth.", "Spin–orbit coupling is left out, which can move the gradients at and beside Bi. In our tests it moved some heavy elements' by next to nothing, and Bi's in Bi₂Se₃ by over half.", "The gradient at Ni is less sure than the known error says. In our repeats of gradients over 0.3 × 10²¹ V/m² that passed our other checks, our DFT code's and VASP's sizes differed by over a quarter at 17 of 48 sites of Ni and 12 of 44 of Ir, against 4% of all others.", "The gradients are those of the magnetic state, whose order, uneven filling of the orbitals or slight distortion can give a site a gradient or an asymmetry that the structure's symmetry forbids. Where it makes a site's atoms differ, the largest is given. An NQR line leaves out the hyperfine field of that order, which would split it.", "The remaining notes are on the crystal's structure and ground state.", "r²SCAN+U can choose the wrong magnetic order, or give one to a crystal that really has none."], "caution": "Some of these results are doubtful; see the notes after them.", "structure": {"cell": {"a": 10.151, "b": 5.83, "c": 5.947, "beta": 124.4}, "sites": [["Bi", "2a", 0, 0, 0], ["Ni", "2d", 0, 0.5, 0.5], ["Ac", "4i", 0.246, 0, 0.7311], ["O", "4i", 0.2585, 0, 0.163], ["O", "8j", 0.0561, 0.2576, 0.3169]], "relaxed_in": "r²SCAN+U (U = 2.4 eV on Ni)", "starting_structure": "a calculated one from the Alexandria database"}, "values": {"sites": {"Bi": {"Vzz_1e21_V_per_m2": -3.58, "asymmetry": 0.95, "Vzz_axis": "at 66° to its shortest bond (to O)", "isotope": "209Bi", "quadrupole_coupling_size_MHz": 36.6, "highest_NQR_line_MHz": 5.62}, "Ni": {"Vzz_1e21_V_per_m2": 2.25, "asymmetry": 0.04, "isotope": "61Ni", "quadrupole_coupling_size_MHz": 8.83, "highest_NQR_line_MHz": 4.42}, "Ac": {"Vzz_1e21_V_per_m2": -25.9, "asymmetry": 0.93}, "O1": {"Vzz_1e21_V_per_m2": 7.35, "asymmetry": 0.28, "isotope": "17O", "quadrupole_coupling_size_MHz": 4.55, "highest_NQR_line_MHz": 1.35}, "O2": {"Vzz_1e21_V_per_m2": 6.58, "asymmetry": 0.05, "isotope": "17O", "quadrupole_coupling_size_MHz": 4.07, "highest_NQR_line_MHz": 1.22}}}, "ground_state": {"method": "r²SCAN+U", "program": "our DFT code", "energy_above_hull_meV_per_atom": 93, "magnetic_order": "ferromagnetic"}, "notes_on_the_results": {"notes": ["By Löwdin's projections, Bi's p orbital along the axis of Vzz holds 0.55 electrons, and the two across it 0.56 each on average. These counts move charge from anions to cations, so they compare only between sites with like neighbours, and to about 0.03 electron. In our tests an imbalance of under 0.2 electron followed the gradient poorly.", "At Ni, Ac, O1 and O2, a coarser mesh of k-points may change the gradient by up to a quarter, or by 0.04 × 10²¹ V/m² where it is small.", "Where the asymmetry is near 1, Vzz's sign and axis say little.", "The remaining notes are on the crystal's structure and ground state.", "The electrons with a U may settle in several states, and this is the lowest that a search found in this cell.", "The crystal comes out as a metal with its U, which suits insulators: a U favours moments, and an order of charges or orbitals that would open a gap can be missed."]}, "run_times": {"this_property": ["Our DFT code, r²SCAN+U single point with electric field gradients (10 atoms, 14×14×14 k-mesh, spin-polarised, 800 eV cutoff): 5.2 min on 32 vCPUs (Intel Xeon).", "Our DFT code, r²SCAN+U single point with electric field gradients (10 atoms, 11×11×11 k-mesh, spin-polarised, 800 eV cutoff): 5.7 min on 16 vCPUs (Intel Xeon).", "Our DFT code, r²SCAN+U single point (10 atoms, 1,024 k-points, spin-polarised): 2.1 min on 16 vCPUs (Intel Xeon).", "Together these used 4.8 vCPU-hours."]}}